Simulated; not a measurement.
{"formula": "RhSe", "space_group": "R3m", "property": "relaxed structure and formation energy", "method": {"name": "r²SCAN", "program": "dft", "known_error": "On compounds other than oxides and halides in our tests, it missed measured formation enthalpies by 0.06 eV per atom and volumes by 1.6% on average. Its competing phases and elements may have used any of our builds. Put on one zero, their energies agreed within 0.13 meV per atom in nine of ten, but about one magnetic run in fifty ended in another state."}, "notes": ["A learned potential took the relaxation's first steps, and DFT finished it. No distortion of lower symmetry was looked for, except any that an order of spins or orbitals brings, so the crystal may be unstable against one.", "The hull is built from a list of measured and predicted phases of these elements, in the same method. Most of those were relaxed by a learned potential and then loosely by DFT, which in a few left the potential's cell as it was.", "In our tests the cohesive energies of 22 transition metals missed by 0.4 eV per atom on average, and a compound carries its elements' errors in proportion.", "The states at the Fermi level are averaged over about 0.1 eV.", "The formation energy is relative to fcc Rh and trigonal Se."], "structure": {"cell": {"a": 10.56, "c": 3.338}, "sites": [["Rh", "9b", 0.0869, 0.9131, 0], ["Se", "9b", 0.2191, 0.7809, 0.1355]], "relaxed_in": "r²SCAN", "before_relaxation": {"source": "a calculated one from the Alexandria database", "space_group": "R3m", "cell": {"a": 10.705, "c": 3.31}, "sites": [["Rh", "9b", 0.088, 0.912, 0], ["Se", "9b", 0.2191, 0.7809, 0.1381]]}}, "values": {"formation_energy_eV_per_atom": -0.374, "energy_above_hull_meV_per_atom": 58, "cohesive_energy_eV_per_atom": 4.36, "band_gap_eV": 0.0, "states_at_fermi_level_per_eV_per_atom": 0.47, "unenhanced_sommerfeld_coefficient_mJ_per_K2_per_mol_of_atoms": 1.1, "density_g_per_cm3": 8.43, "volume_Å3_per_atom": 17.91, "magnetic_order": "none", "dimensions_of_bonding": 3, "is_polar": true, "nearest_neighbours_Å": {"Rh–Se": 2.45}, "neighbours": {"Rh": "5 Se (2 at 2.45, 1 at 2.46 and 2 at 2.59 Å) and 2 Rh at 2.75 Å", "Se": "5 Rh (2 at 2.45, 1 at 2.46 and 2 at 2.59 Å)"}, "lowest_mixture_of_other_formulas": [{"formula": "Rh3Se4", "space_group": "C2/m", "share_of_atoms": 0.875, "formation_energy_eV_per_atom": -0.495, "structure_is_by_analogy": true}, {"formula": "Rh", "share_of_atoms": 0.125}], "energy_above_that_mixture_meV_per_atom": 58}, "measured": ["Measured on RhSe (P63/mmc): volume 15.95 Å³/atom (diffraction)."], "notes_on_the_results": {"notes": ["Through its 5 Se, Rh shares edges with 4 Rh, and corners with 12 Rh (Rh–Se–Rh 114 to 128°).", "Another structure of this formula, one built by analogy with a form of CoSe, in space group P4/nmm, lies 70 meV per atom above the crystal.", "The relaxed crystal is itself among the listed phases, one from Alexandria.", "No lower state came from starting with parallel or opposed spins."]}, "run_times": {"relaxation_and_ground_state": ["The learned potential PET-MAD, first guess at the structure, which DFT may not use (6 atoms): 12 s on 4 vCPUs (AMD EPYC).", "r²SCAN single point, 9 runs: from 8 s (6 atoms, 432 k-points, light settings) to 26 s (6 atoms, 350 k-points, spin-polarised, light settings) on 4 vCPUs (AMD EPYC), summing to 2.3 min.", "r²SCAN single point, 3 runs (12 atoms, 216 k-points, spin-polarised, light settings): 12 to 19 s each on 16 vCPUs (AMD EPYC), summing to 44 s.", "r²SCAN relaxation (6 atoms, 432 k-points, 6 steps): 20 s on 4 vCPUs (AMD EPYC).", "r²SCAN relaxation (6 atoms, 1,024 k-points, 5 steps): 15 s on 16 vCPUs (Intel Xeon).", "r²SCAN single point with band energies (6 atoms, 432 k-points, bands at 226 k-points): 33 s on 4 vCPUs (AMD EPYC).", "Together these used 29 vCPU-minutes."]}}